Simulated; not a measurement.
{"formula": "InS", "space_group": "P6_3/mmc", "property": "spin–orbit splittings at the band edges", "method": {"name": "r²SCAN with spin–orbit coupling", "program": "dft", "known_error": "In our tests on 11 semiconductors with no atom heavier than tellurium, r²SCAN's split-off energies were typically 5% under the measured ones (in Carrier and Wei, arXiv:cond-mat/0403409), while its gaps are usually too narrow, and its spin splittings have had only one test against measurement (Sakano et al., arXiv:1205.3005)."}, "notes": ["The bands, and so the gap, were made self-consistent with spin–orbit coupling, with no atom moved.", "The crystal has an inversion, which with time reversal keeps every level twofold, so no band's spins are split.", "The remaining notes are on the crystal's structure and ground state.", "The gap in r²SCAN+rVV10 is typically 20 to 30% too narrow, by our tests."], "values": {"r²SCAN_gap_without_the_coupling_eV": 1.21, "r²SCAN_gap_with_the_coupling_eV": 1.21, "valence_top_at": "Γ", "conduction_bottom_at": "Γ", "valence_spin_splitting_meV": 0, "valence_spin_splitting_coefficient_α_eV_Å": 0, "conduction_spin_splitting_meV": 0, "conduction_spin_splitting_coefficient_α_eV_Å": 0}, "measured": ["Measured on InS (orthorhombic, Pnnm): band gap 1.9 eV.", "Measured on InS (β, orthorhombic, Pnnm): band gap 2.07 eV (indirect).", "Measured on InS (Pnnm): band gap 1.9 eV (single crystal, 300 K, optical measurements)."], "structure": {"cell": {"a": 3.869, "c": 16.212}, "sites": [["In", "4e", 0, 0, 0.164], ["S", "4f", "1/3", "2/3", 0.0917]], "relaxed_in": "r²SCAN+rVV10", "starting_structure": "a calculated one from the Alexandria database"}, "ground_state": {"method": "r²SCAN+rVV10", "program": "dft", "energy_above_hull_meV_per_atom": 15, "magnetic_order": "none"}, "notes_on_the_results": {"notes": ["Without the coupling, neither edge is a threefold level that lies clear of the other bands, so no split-off energy is given.", "The remaining notes are on the crystal's structure and ground state.", "The crystal lies 15 meV per atom above another structure of this formula, a measured one (COD 1540925) in space group Pnnm."]}, "run_times": {"this_property": ["r²SCAN single point, 2 runs (8 atoms): 6 s (72 k-points) and 8 s (300 k-points) on 4 vCPUs (AMD EPYC).", "r²SCAN single point with band energies, 2 runs (8 atoms, 72 k-points): 6 s (bands at 3 k-points) and 10 s (bands at 56 k-points) on 4 vCPUs (AMD EPYC).", "r²SCAN+SOC single point with band energies (8 atoms, 72 k-points, with a search for the band edges over many further k-points): 7 s on 16 vCPUs (AMD EPYC).", "Together these used 3.9 vCPU-minutes."]}}